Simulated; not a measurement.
{"film": "amorphous In–Ga–Zn oxide (In:Ga:Zn = 5:1:6)", "defect": "an oxygen vacancy", "method": "Plane-wave PAW DFT in VASP 6.6.1, with the potentials In_d, Ga_d_GW, Zn, O and H, at 450 eV, in a periodic amorphous cell of about 72 metal atoms, made self-consistent at the one k-point (¼, ¼, ¼). Each run begins with a rough one in PBEsol, which in a charged cell gives a BRMIX warning, as it starts from neutral atoms. Every run is a single point at a structure that r²SCAN relaxed in our DFT code, in a cell that a learned potential had quenched. A defect's structure is a minimum from a search about one site. It needn't be the lowest there, nor its charge the stable one. The cell has one defect for about 100 O, and a uniform background cancels any charge. Its O are matched to the perfect film's by the least movement, which also names any vacant site, and a distance from the defect is from the nearest of that site and its H. r²SCAN and LAK are meta-GGAs, and HSE06 is a screened hybrid. A shift is a core electron's binding energy, as XPS sees it, less its element's mean in the perfect cell. An initial-state shift has no hole, and is that of the depth of r²SCAN's 1s level, for the metals too. A shift with the hole comes from the cost in total energy of taking an electron from one atom's O 1s, In 3d, Ga 2p or Zn 2p shell and out of the cell, while the valence electrons relax, without spin, and the atoms and the other core electrons are held. That cost less the 1s level's depth is set against its mean over eight O, or two atoms of that metal, drawn at random from the perfect cell, and the difference is added to the initial-state shift. A defect's cell is aligned with the perfect one on the levels of the half of the atoms that lie furthest from the defect. The atoms described are any hydroxyl's O, the nearest metal to any H on metal and, where electrons are trapped, the nearby metal or pair of metals whose spheres gain most s electrons in r²SCAN. Beside an H, those must also match the metals that hold the electrons in our DFT code. If that leaves no O or no metal, the most changed one is added, which is that within 4 Å whose 1s level the defect moves most, up or down. In, Ga and Zn count as bonded to O within 2.65, 2.35 and 2.5 Å, and to H within 2.45, 2.2 and 2.25, and H to O within 1.3.", "film's_making": "The film is modelled by 7 cubic, periodic and stoichiometric cells of 162 atoms, with no surface and no hydrogen of their own. A learned potential cooled each from a melt, at 10 K/ps from 1,900 to 700 K, at no pressure. 1 more of this film's cells was dropped for beginning to crystallise. r²SCAN relaxed the cells to zero pressure, though a cube keeps a shear stress of about 1 GPa, and aged them: it put a vacancy (neutral, and +2) or a proton at each O, or a hydride beside each metal atom, relaxed, undid that and relaxed again, and kept any form that was over 0.04 eV lower with no O–O or metal–metal bond. A wider search can still find lower ones. A sputtered or ALD film isn't made so, and its structure may differ.", "known_errors": "An initial-state shift can have the wrong sign beside a defect: in our first 450 or so defects, r²SCAN's hole added 0.4 to 1.0 eV at a hydroxyl, and took 0.3 to 1.0 eV from a metal with trapped electrons, 0.2 ± 0.1 from a hydride's metal and 0.1 ± 0.2 from an O beside a vacancy. Beside a charged defect that was alone, with no free carriers, the shifts would be roughly 0.2 eV higher for each positive charge and lower for each negative one, which can be 100% of them, and that isn't added. The few drawn atoms leave the zero of the shifts with a hole unsure by about 0.04 eV, or 8% of a shift of 0.5 eV. In five defects' cells, a cutoff of 600 eV or four k-points moved r²SCAN's shifts by at most 0.01 eV, or 2% of their mean size. Between gases, such shifts were within about 5% of those of PySCF with all electrons, though each metal had only two or three gases. No larger cell was tried, and no second code has repeated a film.", "lab_check": "Against hydroxyls' measured O 1s shifts in eight crystalline hydroxides and oxyhydroxides, r²SCAN's were 14% (0.16 eV) off on average, mostly too small, which passes our bar of 25%. LAK's and HSE06's were 12% off. In amorphous InGaZnO₄, ZnGa₂O₄ and ZnAl₂O₄, seven separations of O 1s from a metal's line, less the same in that metal's own oxide, were 92% (0.23 eV) off in r²SCAN, which misses that bar, though the sources themselves scatter by 0.1 to 0.3 eV. The shifts of metal–metal bonds in GaSe and InSe had the right sign and were 33% too small, but are too few for a test. No shift at a vacancy or a hydride was checked.", "series": "XPS shifts: oxygen vacancies in amorphous In–Ga–Zn oxide (In:Ga:Zn = 5:1:6)", "cell": {"name": "cell 1, site 138", "atoms_with_no_defect": "In30 Ga6 Zn36 O90", "side_Å": 12.66, "film's_density_g/cm³": 6.14}, "charge": "+2", "metals_about_the_vacant_site_in_the_perfect_film": "In4", "atoms_within_4_Å_of_the_defect_or_described_below,_by_their_numbers_in_this_cell,_xyz_in_Å": "the vacant site: 0.00 0.00 0.00; In 7: 1.30 -1.11 -0.31; O 125: -0.93 -1.37 0.63; O 73: -0.02 -0.58 -1.90; In 20: -1.94 -0.16 -0.82; O 119: 1.90 1.09 -0.53; In 4: -0.61 0.00 2.17; O 139: -1.93 1.10 0.96; In 12: 0.46 1.51 -1.98; O 144: -1.60 1.79 -1.55; O 130: 1.04 1.07 2.72; O 116: 2.41 -1.35 1.43; Zn 49: -1.47 2.87 0.33; O 138: 1.28 -3.27 -0.57; Zn 55: 2.93 0.29 2.28; Zn 54: 1.50 2.90 1.97; Zn 46: -0.62 -2.09 -3.13; O 80: 3.30 -1.47 -1.31; O 124: -1.66 -3.04 -1.86; In 14: -1.90 -3.24 1.33; O 76: -0.05 -3.08 2.54", "about_this_form": ["The film doesn't go back once this defect is undone, so its changes include a lasting rearrangement."], "atoms": [{"line": "O 1s of atom 125", "is": "the most changed O within 4 Å", "neighbours_(and_how_many_O_each_metal_has)": "In at 2.09 Å (4 O), In at 2.15 Å (5 O), In at 2.21 Å (5 O), In at 2.44 Å (6 O)", "from_the_defect_Å": 1.77, "in_the_perfect_film": "In at 2.10 Å (5 O), In at 2.10 Å (5 O), In at 2.19 Å (5 O), In at 2.60 Å (6 O)", "moved_from_there_Å": 1.38, "initial-state_shift_in_r²SCAN_eV": 0.6, "of_which_the_change_from_the_perfect_film_eV": 0.77, "shift_with_the_hole_eV": {"r²SCAN": 0.37, "LAK": 0.4, "HSE06": 0.46}}, {"line": "In 3d of atom 7", "is": "the most changed metal within 4 Å", "neighbours": "O at 2.08, 2.13, 2.18, 2.26, 2.28 and 2.44 Å; nearest metal In at 3.17 Å", "from_the_defect_Å": 1.74, "in_the_perfect_film": "O at 2.06, 2.09, 2.16, 2.18, 2.27 and 2.33 Å; nearest metal In at 2.97 Å", "moved_from_there_Å": 0.44, "initial-state_shift_in_r²SCAN_eV": 0.24, "of_which_the_change_from_the_perfect_film_eV": 0.75, "shift_with_the_hole_eV": {"r²SCAN": 0.17, "LAK": 0.22, "HSE06": 0.16}}], "other_atoms_within_4_Å": {"columns": "the atom (and its neighbours), its distance from the defect in Å, its initial-state shift in r²SCAN, and the change in that from the perfect film, in eV", "rows": ["O 73 (In3Zn, was In4Zn) 1.99 0.46 0.65", "In 20 (5 O) 2.12 0.54 0.28", "O 119 (In3, was In3Zn) 2.25 -0.06 0.42", "In 4 (4 O, was 5 O) 2.25 0.51 0.34", "O 139 (In2Zn2) 2.42 0.32 0.20", "In 12 (5 O, was 6 O) 2.53 -0.11 0.01", "O 144 (In2Zn2) 2.86 0.14 0.00", "O 130 (InZn3) 3.11 0.47 0.11", "O 116 (In2Zn) 3.11 -0.04 0.21", "Zn 49 (4 O) 3.24 0.59 0.35", "O 138 (In4) 3.56 -0.29 0.18", "Zn 55 (4 O) 3.72 -0.14 -0.06", "Zn 54 (5 O) 3.81 -0.08 -0.13", "Zn 46 (4 O) 3.81 0.08 0.11", "O 80 (In3Zn) 3.84 0.54 0.64", "O 124 (InGaZn) 3.93 -0.15 -0.37", "In 14 (5 O) 3.98 0.01 0.28", "O 76 (In2Ga) 3.99 -0.29 -0.11"]}, "initial-state_shifts_in_r²SCAN_of_the_cell's_89_O": {"mean_change_from_the_perfect_film_of_the_11_within_4_Å_eV": 0.25, "greatest_eV": {"here": 0.87, "at_the_same_sites_in_the_perfect_film": 1.07}, "number_over_+0.8_eV": {"here": 2, "at_the_same_sites_in_the_perfect_film": 1}}, "rough_addition_to_the_shifts_beside_the_defect_if_it_were_alone,_with_no_background_or_free_carriers,_as_a_point_charge_in_the_film's_calculated_static_permittivity_eV": 0.39, "mean_seconds_for_one_hole_on_16_vCPUs,_with_the_last_two_starting_from_r²SCAN's_orbitals": {"the start in PBEsol": 226, "r²SCAN": 406, "LAK": 607, "HSE06": 2606}, "run_times": ["r²SCAN ground state, with core levels and field gradients, in VASP, 2 runs (161 to 162 atoms): 659 to 756 s each on 16 vCPUs (AMD EPYC).", "single points with a core hole in r²SCAN, then LAK, then HSE06, in VASP, 2 runs (161 atoms): 3,667 to 4,030 s each on 16 vCPUs (AMD EPYC).", "LAK ground state, with core levels and field gradients, in VASP (161 atoms): 704 s on 16 vCPUs (Intel Xeon).", "HSE06 ground state, with core levels and field gradients, in VASP (161 atoms): 3,138 s on 16 vCPUs (AMD EPYC)."]}